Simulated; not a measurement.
{"formula": "Cu2HgGeS4", "space_group": "I-42m", "property": "point defect", "of": {"defect": "Ge on Cu's site"}, "method": {"name": "r²SCAN supercell at one k-point, searched from several starting structures in PBEsol, corrected for its size, and set against HSE06's band edges", "program": "VASP 6.6.1, with our DFT code for the band edges and the permittivity, and pydefect 0.10.1 for the correction", "known_error": "This sort of defect wasn't checked systematically, but donors' levels deeper than 0.1 eV were 0.4 eV from measured ones on average, and anion vacancies' 0.6 eV; formation energies were 0.5 eV off for Schottky and Frenkel pairs, nearly all in halides, and a like calculation of neutral oxygen vacancies was 0.8 eV off."}, "notes": ["Charges from +3 to +1 were calculated, in a supercell of 48 atoms whose images lie 10.2 Å apart. There, at one mean-value k-point, away from Γ, VASP relaxed eight defect structures with PBEsol, and then, with r²SCAN, the best at each charge that the defect held. A relaxation stops, often at its first step in the second functional, once it is predicted to gain under 4 meV more in the first or 8 meV in the second, and that gain is counted. One that runs out of steps may have up to 50 meV left. The size correction (after Kumagai and Oba) uses a static permittivity of 12.3 to 15.0 by axis, from our DFT code's perturbation theory with r²SCAN. That functional gives this crystal a direct gap of only 0.31 eV, so the permittivity is a rough one, from a coarse k-mesh that avoids the points of high symmetry.", "The remaining notes are on the crystal's structure and ground state.", "The ground state's two gaps alone don't show whether spin–orbit coupling has inverted the bands.", "r²SCAN puts Cu's and Ag's filled d levels too high, so such a compound's gap is typically 0.6 to 1.1 eV too narrow, and can close."], "caution": "Some of these results are doubtful; see the notes after them.", "structure": {"cell": {"a": 5.507, "c": 10.492}, "sites": [["Cu", "4d", 0, 0.5, 0.25], ["Hg", "2a", 0, 0, 0], ["Ge", "2b", 0, 0, 0.5], ["S", "8i", 0.2251, 0.2251, 0.365]], "relaxed_in": "r²SCAN", "starting_structure": "a measured one from the Crystallography Open Database"}, "values": {"host_band_gap_eV": 1.08, "stable_charges": [3, 2, 1, 0], "further_charges_may_be_stable": true, "transition_levels": [{"charges": "+3/+2", "above_valence_band_eV": 0.32, "below_conduction_band_eV": 0.77}, {"charges": "+2/+1", "above_valence_band_eV": 0.33, "below_conduction_band_eV": 0.75}, {"charges": "+1/0", "above_valence_band_eV": 1.08, "below_conduction_band_eV": 0.01, "kind": "shallow donor"}], "formation_energy_with_fermi_level_at_valence_band_top_eV": {"+3": 0.36, "+2": 0.68, "+1": 1.01, "0": 2.09}, "formation_energy_with_fermi_level_in_mid_gap_eV": 1.55, "growth_for_these_energies": {"favours_the_defect": "most", "chemical_potentials_from_elements_at_0_K_eV": {"Ge": -0.23, "Cu": -0.42}, "in_equilibrium_with": ["elemental Hg", "solid GeS₂ from the Materials Project", "solid Cu₅Ge₂S₇ (structure by analogy)"]}, "opposite_growth": {"chemical_potentials_from_elements_at_0_K_eV": {"Ge": -0.27, "Cu": -0.42}, "in_equilibrium_with": ["solid HgS from the Materials Project", "solid Cu₅Ge₂S₇ (structure by analogy)"], "adds_to_formation_energy_eV": 0.04}, "unpaired_electrons": {"+3": 0, "+2": 1, "+1": 0}, "capture_of_a_carrier": {"charge_before": 2, "captures": "electron", "zero_phonon_line_eV": 0.75, "relaxation_energy_eV": 0.34, "mean_phonon_energy_meV": 32, "huang_rhys_factor": 10.5, "classical_barrier_to_nonradiative_capture_eV": 0.13, "emission_peak_if_radiative_eV": 0.41, "emission_width_at_300_K_eV": 0.33}}, "ground_state": {"method": "r²SCAN", "program": "our DFT code", "energy_above_hull_meV_per_atom": 0, "magnetic_order": "none"}, "notes_on_the_results": {"notes": ["Aligned by the mean electrostatic potential, HSE06's valence-band top lies 0.62 eV below r²SCAN's, and its conduction-band bottom 0.14 eV above r²SCAN's, whose gap is 0.33 eV with the supercell's settings. These values leave out spin–orbit coupling, which narrows the ground state's gap by 0.03 eV. Unless it is said below, a deep level stays put while those edges move, so its depth changes by that edge's shift.", "The level (+1/0) is shallow: no supercell had that charge, and a hydrogen-like model with a calculated band mass of 0.12 free-electron masses binds it by under 0.01 eV.", "At a charge of +3, it has 4 S at 2.30 Å, where Cu had 4 S at 2.30 Å. At a charge of +2, with one unpaired electron and 68% of the atoms' spin on one Ge and four S, it has 4 S at 2.46 Å, where Cu had 4 S at 2.30 Å. At a charge of +1, it has 4 S at 2.59 Å, where Cu had 4 S at 2.30 Å.", "At a charge of +2 the defect can capture an electron from the conduction-band bottom, which frees 0.75 eV. The atoms then move, by 3.3 amu^½ Å in mass-weighted distance, and give 0.34 eV to phonons, so the emission peaks at 0.41 eV. Of that relaxation, 0.06 eV is the correction for the cell's size, mostly for the ions' polarisation beyond it. The motion and its forces are only those within the cell. By the forces that set off that motion, the phonons' mean energy is 32 meV, and so the Huang–Rhys factor is 11. That makes the band 0.25 eV wide at half its height in the cold, and 0.33 eV at 300 K. The two states' parabolas cross 0.13 eV up, which is the classical barrier to capture without light. Any error in HSE06's gap passes into these energies. Stiff modes rule the phonons' mean energy, so the Huang–Rhys factor is a lower bound. In our tests in GaN, this method's emission peaks were 0.15 to 0.9 eV too low.", "No run was made at a charge of 0, so a deeper state there isn't ruled out. No run was made at a negative charge, since the search stops where PBEsol shows no level of the defect's own for more electrons, so such a state isn't ruled out. Not every starting structure settled in the search for a distortion that traps an electron at a charge of +3, so a lower state at a charge of +2 may have been missed.", "These further numbers aren't settled. At a charge of +2 the search for a trapped electron found one that is bound by 0.77 eV, but its level reached the gap's other edge, where this method can't follow it. The distortion that traps the electron costs 0.26 eV, so that its light would peak at 0.06 eV.", "The level (+3/+2) lies inside r²SCAN's own valence band, and would leave the gap if it moved with that edge to HSE06's. The level (+2/+1) lies inside r²SCAN's own valence band, and would leave the gap if it moved with that edge to HSE06's. The charge +2 is stable by only 0.01 eV, which is within this method's error, so it may not be stable at all. Only the nearest neighbours are listed, so longer bonds may be left out."]}, "run_times": {"this_property": ["Our DFT code, HSE06 single point with band energies (8 atoms, 5×5×5 k-mesh, bands at 2 k-points): 45 s on 16 vCPUs (AMD EPYC).", "Our DFT code, r²SCAN single point with band energies (8 atoms, 147 k-points, bands at 4 k-points): 6 s on 4 vCPUs (AMD EPYC).", "Our DFT code, r²SCAN DFPT permittivity and Born charges with their ground state (8 atoms, 75 k-points): 5.3 min on 4 vCPUs (AMD EPYC).", "Our DFT code, r²SCAN DFPT Γ-point phonons with their ground state (8 atoms, 75 k-points): 6.4 min on 16 vCPUs (AMD EPYC).", "pydefect, finite-size charge corrections, 19 runs: 2 to 3 s each on 4 vCPUs (Intel Xeon), summing to 40 s.", "Its runs, timed or not, include those on the perfect crystal, and any on an element, but not those behind its hull of competing phases."]}}